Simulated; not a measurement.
{"formula": "Ca2AgGa7", "space_group": "P-4m2", "property": "Bader charges", "method": {"name": "r²SCAN, with Bader's analysis of the density", "program": "our DFT code", "known_error": "In our tests on over 100 crystals, our DFT code's and VASP's mean charges of an element differed by 0.01 e in the median, and by about 0.3 e at most, in perchlorates, where our DFT code's match a calculation with all the electrons."}, "notes": ["Sites are numbered by element in the order of the structure's list, and are given only where an element's atoms differ by 0.05 e or more.", "A Bader charge is not an oxidation state: in a salt it's usually smaller, and in an alloy it also counts how the atoms share the space.", "Our own script averages the atoms' charges, and gives any maximum of the density on a bond between two like atoms of a non-metal or metalloid to those atoms.", "Electrons between the atoms, as in an electride, count as an atom's unless the density has a maximum there."], "structure": {"cell": {"a": 4.254, "c": 10.939}, "sites": [["Ca", "2g", 0, 0.5, 0.2491], ["Ag", "1a", 0, 0, 0], ["Ga", "1b", 0.5, 0.5, 0], ["Ga", "1c", 0.5, 0.5, 0.5], ["Ga", "1d", 0, 0, 0.5], ["Ga", "2g", 0, 0.5, 0.6368], ["Ga", "2g", 0, 0.5, 0.8619]], "relaxed_in": "r²SCAN", "starting_structure": "a calculated one from the Materials Project"}, "values": {"mean_charges_e": {"Ca": 1.41, "Ag": -0.54, "Ga": -0.33}, "charges_of_unlike_sites_e": {"Ga1": -0.13, "Ga2": -0.2, "Ga3": -0.2, "Ga4": -0.5, "Ga5": -0.38}, "mean_basin_volumes_Å3": {"Ca": 14.8, "Ag": 22.3, "Ga": 20.9}}, "ground_state": {"method": "r²SCAN", "program": "our DFT code", "energy_above_hull_meV_per_atom": 0, "magnetic_order": "none"}, "run_times": {"this_property": ["Our DFT code, r²SCAN single point with Bader charges (10 atoms, 432 k-points): 33 s on 4 vCPUs (AMD EPYC)."]}}